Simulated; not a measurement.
{"series": "XPS lines: Al in place of the oxide's cation at the interface, for amorphous HfO₂ between electrodes, by the electrode", "what_changes": "the electrode. The atom with the hole differs too, as each member says", "about": "These values are gathered from the members' own records, and the series may have further members that aren't given here. A pair of members is compared in the methods that have both. The methods disagree on it if two put it in opposite orders, each by more than any stated margin, and it's otherwise too close to tell if one is within that margin. Signs are counted likewise. A percentage is null where the mean size is within the margin. Agreement between methods doesn't show that they're right.", "quantities": [{"quantity": "the added atom's Al 2p binding energy from the Fermi level, in eV", "methods_and_checks": ["XPS binding energies by ΔSCF in VASP 6.6.1, with plane waves to 420 eV and PAW potentials, in the meta-GGA r²SCAN, the meta-GGA LAK and the GGA PBEsol, each self-consistent. A binding energy is the total energy with one core electron taken from one atom, less the ground state's, with the atoms held. The valence electrons relax about the hole. The hole is spherical and has no spin, and the other core electrons are frozen, so there are no multiplets, spin–orbit splittings, satellites or widths. The structures were relaxed beforehand in our DFT code's r²SCAN. The runs have the one k-point (¼, ¼, 0), 0.2 eV of Gaussian smearing and no spin. The electron goes to the Fermi level, so the cell stays neutral. The hole's periodic images are removed by this study's own model of a Gaussian charge between grounded plates, with the oxide's calculated optical permittivity. The metal's electrons screen the hole, partly on its own atom, whose gain is counted in the bands within about 1 eV of the Fermi level. Holes are made only in the metal and within about 5.5 Å of it, since in so small a cell a further one and its images can pull the oxide's conduction band down to the Fermi level. The defect has the lowest form that a search found near its site, from starts that were built by rule or proposed by learned potentials. It's named as it was built, and its bonds show what it became. Only a few of the added and near atoms have a hole. Most near ones were picked for a bond to an added atom or for the largest change of their potential in our DFT code, so they aren't typical. The Fermi level sets its charge. Its own images are removed by that model too, with the static permittivity and a charge that is fitted to the far atoms' levels. Each binding energy is calculated as a difference from the same line in a gas, and put on an absolute scale by the measured Al 2p at 79.33 eV in Al(C₅H₇O₂)₃ (as given in Schaaf, Lawrence Berkeley Laboratory preprint LBL-4176, 1975, on an old scale that is probably about 0.2 eV low). A shift uses no measured value. Against measurements, this study's HSE06 values (r²SCAN's at metals) were off on average by 0.32 eV (28.4%) in 55 shifts of atoms at interfaces or defects (with the right sign in 50 of the 51 of 0.3 eV or more), 0.33 eV (12.1%) in 16 shifts between layers (with the right sign in 16 of the 16 of 0.3 eV or more) and 0.42 eV (42% of a typical shift of 1 eV) in 38 lines counted from another element's or from a metal's Fermi level. Our marks are 25% with nine right signs in ten for each of the first two groups, and 0.5 eV for the third. By those, the first misses. Without GeO₂'s values, whose miss led us to change Ge's PAW file, the first group was 0.29 eV (26.6%) off, and the first misses. 49 more measured values have no calculated one. A measured peak's assignment to a bonding is itself often inferred, and some were measured on another shell, as Ga's and Ge's 3d. As a test of the frozen core, HSE06's shifts between gas molecules were set against all-electron ΔSCF in PySCF: Al 2p was, on average over 2 shifts, 0.15 eV (12%) off. Each value is one atom's, in one small model, and atoms of one bonding differ by a few tenths of an eV in a glass. The core is frozen but for the hole."], "members": [{"member": "TiN(001) with 5.2 more O per nm²: Al in place of Hf (built at Hf191), 3.1 Å into the amorphous HfO₂ from the electrode's outer plane at interface 1: Al302, added, with bonds to five O", "note": "With the defect, 8 bonds beyond the defect's own atoms have formed or broken, so the changes include a rearrangement of the stack.", "r²SCAN": 73.95, "LAK": 73.98, "PBEsol": 73.96}, {"member": "Ti₃AlC(001): Al in place of Hf (built at Hf170), 2.9 Å into the amorphous HfO₂ from the electrode's outer plane at interface 1: Al286, added, with bonds to four O", "note": "With the defect, 6 bonds beyond the defect's own atoms have formed or broken, so the changes include a rearrangement of the stack.", "r²SCAN": 75.62, "LAK": 75.64, "PBEsol": 75.52}], "agreement": {"margin": 0.1, "all methods": {"on_each_member's_sign": {"agree": 2, "disagree": 0}, "on_each_pair's_order": {"agree": 1, "disagree": 0}}, "LAK against r²SCAN": {"on_each_member's_sign": {"agree": 2, "disagree": 0}, "on_each_pair's_order": {"agree": 1, "disagree": 0}, "mean_difference": 0.025, "mean_absolute_difference_as_percent_of_the_mean_size": 0.0, "mean_absolute_difference_in_changes_between_members_as_percent_of_their_mean_size": 0.6}, "PBEsol against r²SCAN": {"on_each_member's_sign": {"agree": 2, "disagree": 0}, "on_each_pair's_order": {"agree": 1, "disagree": 0}, "mean_difference": -0.045, "mean_absolute_difference_as_percent_of_the_mean_size": 0.1, "mean_absolute_difference_in_changes_between_members_as_percent_of_their_mean_size": 6.6}}}]}